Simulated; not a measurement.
{"formula": "AgCoO2", "space_group": "P6_3/mmc", "property": "Raman spectrum", "method": {"name": "harmonic modes at Γ, from force constants and Born charges by perturbation theory in r²SCAN+U, and Raman tensors by perturbation theory in r²SCAN, with Placzek's formula for a powder's areas at 532 nm and 300 K, off resonance", "program": "The DFT code, with our own scripts for the modes, their symmetries and their areas", "known_error": "In our tests on 40 insulators, half of 110 measured Raman lines were met within 1.4%, and nine in ten within 7%; the line of largest area was the one that is measured strongest in 8 of 10 crystals (whose spectra we took from memory), and no efficiency was set against a measured one."}, "notes": ["Strongest means of largest area. Widths aren't calculated, and a narrow line may stand taller.", "Only a few kinds of bond are examined in naming a mode's motion, so it may also stretch others.", "The remaining notes are on the crystal's structure and ground state.", "r²SCAN+U puts Cu's and Ag's filled d levels too high, so such a compound's gap is typically 0.8 to 1.5 eV too narrow, and can close."], "caution": "Some of these results are doubtful; see the notes after them.", "values": {"lines_allowed_by_symmetry": 4, "strongest_line_cm-1": 658, "strongest_line_percent_of_area": 52, "strongest_line_efficiency_1e-9_per_cm_per_sr": 1600, "total_efficiency_1e-9_per_cm_per_sr": 3100, "lines": [{"frequency_cm-1": 61, "symmetry": "E2g", "area_percent_of_strongest": "<1", "kinetic_energy_and_motion": "Ag 100%"}, {"frequency_cm-1": 506, "symmetry": "E1g", "area_percent_of_strongest": 93, "kinetic_energy_and_motion": "O 100%; stretches Co–O"}, {"frequency_cm-1": 515, "symmetry": "E2g", "area_percent_of_strongest": 1, "kinetic_energy_and_motion": "O 100%; stretches Co–O"}, {"frequency_cm-1": 658, "symmetry": "A1g", "area_percent_of_strongest": 100, "kinetic_energy_and_motion": "O 100%"}], "optical_modes_by_where_symmetry_allows_them": {"Raman": "A1g + E1g + 2E2g", "infrared": "2A2u + 2E1u", "neither Raman nor infrared": "2B1g + 2B2u + 2E2u"}, "mean_electronic_permittivity": 8.46}, "structure": {"cell": {"a": 2.867, "c": 12.254}, "sites": [["Ag", "2c", "1/3", "2/3", 0.25], ["Co", "2a", 0, 0, 0], ["O", "4f", "1/3", "2/3", 0.0784]], "relaxed_in": "r²SCAN+U (U = 2.3 eV on Co)", "starting_structure": "a calculated one from the Materials Project"}, "ground_state": {"method": "r²SCAN+U", "program": "dft", "energy_above_hull_meV_per_atom": 0, "magnetic_order": "none"}, "notes_on_the_results": {"notes": ["The line at 506 cm⁻¹ is 93% as strong as the strongest, so a small error could make them change places.", "In the vibration at 658 cm⁻¹, with the largest move of an atom taken as 0.1 Å, the first-order changes of length include +0.05 Å for Co–O (1.91 Å long) and −0.10 Å for Ag–O (2.10 Å long).", "With a least direct gap of only 1.33 eV in r²SCAN, the Raman strengths are rough, and in our test a gap of 1.2 eV gave ZnO the wrong strongest line. They grow fast as a gap narrows, so any error in the gap shows in them, and a laser of 2.33 eV that is near the real gap, or above it, gives other strengths, by resonance.", "A separate calculation of its harmonic spectrum, by frozen waves, found no imaginary mode at its own wavevectors."]}, "run_times": {"this_property": ["r²SCAN+U DFPT Γ-point phonons, permittivity and Born charges with their ground state (8 atoms, 300 k-points, further k-points of its own for the field's response): 31 s on 16 vCPUs (AMD EPYC).", "r²SCAN DFPT Raman tensors and χ⁽²⁾ with their ground state (8 atoms, 128 k-points, 507-point k-mesh for the density and further k-points of its own for the field's response): 68 s on 16 vCPUs (AMD EPYC).", "r²SCAN single point, 2 runs (8 atoms): 5 s (128 k-points) and 7 s (507 k-points) on 4 vCPUs (AMD EPYC).", "r²SCAN single point with band energies, 2 runs (8 atoms, 507 k-points): 8 s (bands at 28 k-points) and 10 s (bands at 80 k-points) on 4 vCPUs (AMD EPYC).", "Together these used 28 vCPU-minutes."]}}